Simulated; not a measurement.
{"formula": "BaLa2S4", "space_group": "I-42d", "property": "orbital make-up of the electronic states", "method": {"name": "r²SCAN+rVV10, with Löwdin's projections of the states", "program": "our DFT code", "known_error": "In our tests on 61 crystals, our DFT code and VASP agreed within 0.05 eV on a centre and 1 point on a share nine times in ten, but another choice of orbitals often changes a share by 10 to 60% of itself, and typically moves a centre by 0.1 eV, or by 0.3 for an early metal's d and 0.7 for a metal's p."}, "notes": ["Our DFT code projects the states on free atoms' orbitals, made orthogonal by Löwdin's method, and our own script averages over energy, so counts and shares are approximate.", "A shell's centre is the mean energy of the middle 80% of its filled states, over all its element's atoms, and its marks are the means around their 10% and 90% points. Its count includes its share of the bonds, so a formally empty shell has one too.", "Energies are from the valence-band top, and states are counted down to −12 eV, or −17 for Ba 5p, La 5d and S 3p. A shell may have gaps between its marks, so its centre is a mean and needn't be a level. Weight in a distant band can pull a mark far out, and the centre too.", "The shares of the highest filled and the lowest empty state are means over any states that are degenerate with them. Those within 0.3 eV can differ, since a flatter band nearby can outweigh that state.", "The rest of the states lies in shells that aren't named, such as most elements' outer s, or in no orbital, as between the atoms. Most metals' empty p shells aren't projected on, so their neighbours' counts and shares take in part of that weight.", "The empty d shell of Ba is projected on for the shares, and not for the counts.", "The d shells of Ba and La are wide enough to take in part of the neighbours' states, so their weight in the filled states can be too high.", "The f shell of La is empty in the free atom, so its count is mixed in from other states, and its weight in the filled states depends much on the projection.", "r²SCAN puts the empty f levels of La too low, so their share of the lowest empty states can be too high.", "These states are calculated without spin–orbit coupling, which would split Ba 5p.", "The remaining notes are on the crystal's structure and ground state.", "The gap in r²SCAN+rVV10 is typically 20 to 30% too narrow, by our tests."], "structure": {"cell": {"a": 8.939, "c": 8.878}, "sites": [["Ba", "4a", 0, 0, 0], ["La", "8d", 0.3734, 0.25, 0.125], ["S", "16e", 0.0774, 0.1692, 0.3119]], "relaxed_in": "r²SCAN+rVV10", "starting_structure": "a calculated one from the Materials Project"}, "values": {"filled_shells": {"Ba 5p": {"electrons_per_atom": 6.0, "centre_eV": -11.57, "lower_mark_eV": -12.4, "upper_mark_eV": -9.9}, "La 5d": {"electrons_per_atom": 1.8, "centre_eV": null, "lower_mark_eV": null, "upper_mark_eV": -0.8}, "La 4f": {"electrons_per_atom": 0.2, "centre_eV": -1.22, "lower_mark_eV": -4.2, "upper_mark_eV": -0.3}, "S 3p": {"electrons_per_atom": 4.9, "centre_eV": -1.66, "lower_mark_eV": -2.9, "upper_mark_eV": -0.5}}, "shares_within_0.3_eV_of_the_valence_band_top_percent": {"S 3p": 86, "La 4f": 4, "La 5d": 4, "Ba 5d": 2, "the rest": 3}, "shares_within_0.3_eV_of_the_conduction_band_bottom_percent": {"La 5d": 54, "La 4f": 22, "Ba 5d": 12, "S 3p": 5, "the rest": 6}, "shares_of_the_highest_filled_state_percent": {"S 3p": 86, "La 4f": 6, "La 5d": 5, "Ba 5d": 1, "the rest": 3}, "shares_of_the_lowest_empty_state_percent": {"La 5d": 39, "Ba 5d": 31, "La 4f": 20, "S 3p": 4, "the rest": 6}}, "ground_state": {"method": "r²SCAN+rVV10", "program": "our DFT code", "energy_above_hull_meV_per_atom": 0, "magnetic_order": "none"}, "notes_on_the_results": {"notes": ["Part of La 5d lies far down, among the s bands, which pull its lower mark down to −11.4 eV, and can pull its centre too, which comes out at −3.06 eV, so neither is given as a value.", "The highest energy at which Ba 5p holds most of the states is −11.65 eV, with no empty range between that and the next filled states."]}, "run_times": {"this_property": ["Our DFT code, r²SCAN+rVV10 single point with density of states, 2 runs (14 atoms, 4×4×4 k-mesh, 9×9×9 k-mesh for the density of states): 41 s each on 16 vCPUs (AMD EPYC).", "Of these, the runs added for the analysis of the shells (methods run: r²SCAN+rVV10) used 11 vCPU-minutes.", "Of these, the runs added for the analysis of the band edges (methods run: r²SCAN+rVV10) used 11 vCPU-minutes.", "A calculation may also rest on runs that weren't added for it."]}}